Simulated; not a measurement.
{"formula": "Cs2HgPdCl6", "space_group": "I4/mmm", "property": "orbital make-up of the electronic states", "method": {"name": "r²SCAN+rVV10, with Löwdin's projections of the states", "program": "our DFT code", "known_error": "In our tests on 61 crystals, our DFT code and VASP agreed within 0.05 eV on a centre and 1 point on a share nine times in ten, but another choice of orbitals often changes a share by 10 to 60% of itself, and typically moves a centre by 0.1 eV, or by 0.3 for an early metal's d and 0.7 for a metal's p."}, "notes": ["Our DFT code projects the states on free atoms' orbitals, made orthogonal by Löwdin's method, and our own script averages over energy, so counts and shares are approximate.", "A shell's centre is the mean energy of the middle 80% of its filled states, over all its element's atoms, and its marks are the means around their 10% and 90% points. Its count includes its share of the bonds, so a formally empty shell has one too.", "Energies are from the valence-band top, and states are counted down to −12 eV, or −17 for Cs 5p, Hg 5d and Cl 3p. A shell may have gaps between its marks, so its centre is a mean and needn't be a level. Weight in a distant band can pull a mark far out, and the centre too.", "The shares of the highest filled and the lowest empty state are means over any states that are degenerate with them. Those within 0.3 eV can differ, since a flatter band nearby can outweigh that state.", "The rest of the states lies in shells that aren't named, such as most elements' outer s, or in no orbital, as between the atoms. Most metals' empty p shells aren't projected on, so their neighbours' counts and shares take in part of that weight.", "The empty d shell of Cs isn't projected on, so the other atoms' shares take in part of that weight.", "These states are calculated without spin–orbit coupling, which would split Cs 5p and Hg 5d.", "The remaining notes are on the crystal's structure and ground state.", "In our tests on compounds of Rh, Ir, Pd, Pt or Au with oxygen or a halogen, the gap in r²SCAN+rVV10 was typically 30 to 50% narrower than HSE06's, which may itself be too wide."], "values": {"filled_shells": {"Cs 5p": {"electrons_per_atom": 6.0, "centre_eV": -7.19, "lower_mark_eV": -7.3, "upper_mark_eV": -6.9}, "Hg 5d": {"electrons_per_atom": 9.9, "centre_eV": -6.59, "lower_mark_eV": -7.4, "upper_mark_eV": -4.8}, "Pd 4d": {"electrons_per_atom": 8.7, "centre_eV": -1.9, "lower_mark_eV": -4.4, "upper_mark_eV": -0.5}, "Cl 3p": {"electrons_per_atom": 5.6, "centre_eV": -2.69, "lower_mark_eV": -4.9, "upper_mark_eV": -1.2}}, "shares_within_0.3_eV_of_the_valence_band_top_percent": {"Pd 4d": 62, "Cl 3p": 25, "Hg 5d": 1, "the rest": 12}, "shares_within_0.3_eV_of_the_conduction_band_bottom_percent": {"Cl 3p": 46, "Pd 4d": 40, "Hg 5d": 2, "the rest": 11}, "shares_of_the_highest_filled_state_percent": {"Pd 4d": 57, "Cl 3p": 26, "Hg 5d": 1, "the rest": 15}, "shares_of_the_lowest_empty_state_percent": {"Cl 3p": 47, "Pd 4d": 29, "Hg 5d": 6, "the rest": 19}}, "structure": {"cell": {"a": 7.387, "c": 10.592}, "sites": [["Cs", "4d", 0, 0.5, 0.25], ["Hg", "2a", 0, 0, 0], ["Pd", "2b", 0, 0, 0.5], ["Cl", "4e", 0, 0, 0.2225], ["Cl", "8h", 0.2775, 0.2775, 0]], "relaxed_in": "r²SCAN+rVV10", "starting_structure": "a measured one from the Crystallography Open Database"}, "ground_state": {"method": "r²SCAN+rVV10", "program": "our DFT code", "energy_above_hull_meV_per_atom": 0, "magnetic_order": "none"}, "notes_on_the_results": {"notes": ["The highest energy at which Cs 5p holds most of the states is −7.06 eV, and the next band begins 0.35 eV above that."]}, "run_times": {"this_property": ["Our DFT code, r²SCAN+rVV10 single point with density of states (10 atoms, 5×5×5 k-mesh, 11×11×11 k-mesh for the density of states): 16 s on 16 vCPUs (AMD EPYC)."]}}